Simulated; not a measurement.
{"formula": "MnHPO3", "space_group": "P2_1/c", "property": "Bader charges", "method": {"name": "r²SCAN+U (U = 1.7 eV on Mn), with Bader's analysis of the density", "program": "our DFT code", "known_error": "In our tests on over 100 crystals, our DFT code's and VASP's mean charges of an element differed by 0.01 e in the median, and by about 0.3 e at most, in perchlorates, where our DFT code's match a calculation with all the electrons."}, "notes": ["A Bader charge is not an oxidation state: in a salt it's usually smaller, and in an alloy it also counts how the atoms share the space.", "Our own script averages the atoms' charges, and gives any maximum of the density on a bond between two like atoms of a non-metal or metalloid to those atoms.", "The remaining notes are on the crystal's structure and ground state.", "In our tests on oxides of divalent Mn or Ni, the gap in r²SCAN with a U was mostly too narrow, by up to 1.8 eV.", "r²SCAN+U can choose the wrong magnetic order, or give one to a crystal that really has none."], "values": {"mean_charges_e": {"Mn": 1.61, "H": -0.59, "P": 3.67, "O": -1.56}, "mean_basin_volumes_Å3": {"Mn": 10.8, "H": 9.7, "P": 3.6, "O": 15.6}}, "structure": {"cell": {"a": 8.078, "b": 8.226, "c": 10.428, "beta": 124.89}, "sites": [["Mn", "4e", 0.027, 0.2083, 0.0127], ["Mn", "4e", 0.3219, 0.134, 0.8759], ["H", "4e", 0.2709, 0.5806, 0.877], ["H", "4e", 0.4007, 0.5062, 0.1449], ["P", "4e", 0.0919, 0.0074, 0.314], ["P", "4e", 0.4479, 0.6477, 0.2341], ["O", "4e", 0.0153, 0.5134, 0.3645], ["O", "4e", 0.0437, 0.084, 0.6518], ["O", "4e", 0.1493, 0.1746, 0.3934], ["O", "4e", 0.2833, 0.7288, 0.6411], ["O", "4e", 0.3483, 0.2081, 0.2273], ["O", "4e", 0.4687, 0.5917, 0.3838]], "relaxed_in": "r²SCAN+U (U = 1.7 eV on Mn)", "starting_structure": "a measured one from the Crystallography Open Database"}, "ground_state": {"method": "r²SCAN+U", "program": "our DFT code", "energy_above_hull_meV_per_atom": 0, "magnetic_order": "antiferromagnetic"}, "run_times": {"this_property": ["Our DFT code, r²SCAN+U single point with Bader charges (48 atoms, 72 k-points, spin-polarised): 3.3 min on 16 vCPUs (Intel Xeon)."]}}